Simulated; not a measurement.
{"formula": "Na2PbI4", "space_group": "Cmmm", "property": "point defect", "of": {"defect": "Te on I's site", "site": ["I", "4g", 0.2434, 0, 0]}, "method": {"name": "DD-RSH-CAM supercell at one k-point, with the atoms held where r²SCAN+rVV10 left them after a search in PBEsol, and corrected for its size", "program": "VASP 6.6.1, with our DFT code for the band gap and the permittivities, and pydefect 0.10.1 for the correction", "known_error": "Four deep acceptors' levels were 0.4 to 1.2 eV deeper than measured."}, "notes": ["Charges from +3 to −1 were calculated, in a supercell of 56 atoms whose images lie 12.8 Å apart. There, at one mean-value k-point, away from Γ, VASP relaxed 19 defect structures with PBEsol, and then, with r²SCAN+rVV10, the best at each charge that the defect held. A relaxation stops, often at its first step in the second functional, once it is predicted to gain under 4 meV more in the first or 8 meV in the second, and that gain is counted. One that runs out of steps may have up to 50 meV left. The size correction (after Kumagai and Oba) uses a static permittivity of 6.7 to 13.7 by axis. Of two sites it is on the one that is lowest at a charge of −1, by 0.24 eV in PBEsol. Its other charges were started only there, and on another site its levels may differ.", "VASP then ran DD-RSH-CAM on four of the defect's structures and on the perfect cell, with the atoms held. Those are the states that were stable in r²SCAN or might become so, and the hybrid hasn't tested any other charge. The valence-band top is the perfect cell's highest level, moved by r²SCAN's step from its k-point to the true top, and the gap of 4.4 eV is DD-RSH-CAM's by our DFT code. These values leave out spin–orbit coupling, which narrows the ground state's gap by 0.64 eV. DD-RSH-CAM's share of exact exchange falls from 100% at short range to 24% at long range, which is the inverse of the crystal's electronic permittivity, and is half way between at 0.4 Å.", "Only the nearest neighbours are listed, so longer bonds may be left out.", "The remaining notes are on the crystal's structure and ground state.", "Without spin–orbit coupling, the gap in r²SCAN+rVV10 of a halide of Tl or Pb is typically about 10% too narrow.", "With spin–orbit coupling a gap in r²SCAN+rVV10 is usually too narrow, so it needn't be nearer the real one than the gap without."], "caution": "Some of these results are doubtful; see the notes after them.", "structure": {"cell": {"a": 8.981, "b": 12.824, "c": 4.543}, "sites": [["Na", "4e", 0.25, 0.25, 0], ["Pb", "2c", 0.5, 0, 0.5], ["I", "4g", 0.2434, 0, 0], ["I", "4j", 0, 0.2481, 0.5]], "relaxed_in": "r²SCAN+rVV10", "starting_structure": "a calculated one from the Alexandria database"}, "values": {"host_band_gap_eV": 4.4, "stable_charges": [2, 1, 0, -1], "transition_levels": [{"charges": "+2/+1", "above_valence_band_eV": 0.15, "below_conduction_band_eV": 4.24}, {"charges": "+1/0", "above_valence_band_eV": 0.85, "below_conduction_band_eV": 3.55}, {"charges": "0/-1", "above_valence_band_eV": 1.43, "below_conduction_band_eV": 2.96}]}, "ground_state": {"method": "r²SCAN+rVV10", "program": "our DFT code", "energy_above_hull_meV_per_atom": 2, "magnetic_order": "none"}, "notes_on_the_results": {"notes": ["As the Fermi level rises through the gap, the defect's charge goes from +2 to +1, then 0, then −1. (+2/+1) lies 0.15 eV above the valence-band top and 4.24 eV below the conduction-band bottom. (+1/0) lies 0.85 eV above the valence-band top and 3.55 eV below the conduction-band bottom. (0/−1) lies 1.43 eV above the valence-band top and 2.96 eV below the conduction-band bottom.", "Counting from the valence-band top, the study from r²SCAN+rVV10's energies, in HSE06's gap of 3.6 eV, has (+1/0) at 0.42 eV; (0/−1) at 0.95 eV. That puts (+1/0) 3.15 eV and (0/−1) 2.61 eV below HSE06's conduction-band bottom.", "At a charge of −1, it has 2 Pb at 2.94 Å and 2 Na at 3.11 Å, where I had 2 Na at 3.21 Å and 2 Pb at 3.24 Å. At a charge of 0, with one unpaired electron and 62% of the atoms' spin on one Te, it has 2 Pb at 3.08 Å and 2 Na at 3.20 Å, where I had 2 Na at 3.21 Å and 2 Pb at 3.24 Å. At a charge of +1, it has 1 I at 2.84 Å, 2 Na at 3.29 Å and 2 Pb at 3.36 Å, where I had 2 Na at 3.21 Å and 2 Pb at 3.24 Å, and lies 0.5 Å off the site, and one I atom has moved 1.1 Å towards the defect's site. At a charge of +2, with one unpaired electron and 69% of the atoms' spin on one Te, it has 1 I at 2.80 Å and 2 Na at 3.35 Å, where I had 2 Na at 3.21 Å and 2 Pb at 3.24 Å (of which 2 Pb are now 3.46 Å away), and lies 0.6 Å off the site, and one I atom has moved 1.0 Å towards the defect's site.", "At a charge of +2, DD-RSH-CAM leaves a force of 0.8 eV/Å, net of any in the perfect cell, on an atom, so that state might gain up to some tenths of an eV by relaxing.", "That near the valence-band top, and at so high a charge, (+2/+1) may not lie in the gap at all, given the error of the correction for the cell's size.", "In r²SCAN another spin lay about as low at a charge of +1. The hybrid wasn't run with that spin, so such a charge may be more stable than it seems here."]}, "run_times": {"this_property": ["Our DFT code, r²SCAN DFPT permittivity and Born charges with their ground state (7 atoms, 32 k-points, 150-point k-mesh for the density and further k-points of its own for the field's response): 72 s on 4 vCPUs (Intel Xeon).", "Our DFT code, RPA@r²SCAN dielectric matrix at one q-point with its ground state (7 atoms, 2 k-points, 1,091 empty bands, 150 eV screening cutoff): 26 s on 16 vCPUs (Intel Xeon).", "Our DFT code, DD-RSH-CAM single point (7 atoms, 36 k-points): 35 s on 16 vCPUs (Intel Xeon).", "Our DFT code, DD-RSH-CAM's screened stand-in single point with band energies (7 atoms, 36 k-points, bands at 5 k-points): 79 s on 16 vCPUs (Intel Xeon).", "Our DFT code, r²SCAN single point, 2 runs (7 atoms): 7 s (32 k-points) and 9 s (144 k-points) on 4 vCPUs (Intel Xeon).", "Our DFT code, r²SCAN single point with band energies, 3 runs (7 atoms): from 6 s (105 k-points, bands at 4 k-points) to 9 s (32 k-points, bands at 64 k-points) on 4 vCPUs, summing to 22 s.", "Our DFT code, HSE06 single point with band energies (7 atoms, 36 k-points, bands at 5 k-points): 66 s on 16 vCPUs (Intel Xeon).", "Our DFT code, r²SCAN DFPT Γ-point phonons, permittivity and Born charges with their ground state (7 atoms, 32 k-points, 150-point k-mesh for the density and further k-points of its own for the field's response): 26 s on 16 vCPUs (Intel Xeon).", "pydefect, finite-size charge corrections, 24 runs: 2 to 3 s each on 4 vCPUs, summing to 56 s.", "Its runs, timed or not, include those on the perfect crystal, and the semilocal search for the defect's structures."]}}